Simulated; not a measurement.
{"formula": "BaCuGe", "space_group": "P-6m2", "property": "electric field gradients and quadrupole couplings", "method": {"name": "r²SCAN", "program": "dft", "known_error": "In our tests on 74 crystals, 83 quadrupole couplings of various elements lay typically 10% from the measured ones, and within 25% four times in five, though small ones can be far off."}, "notes": ["The gradients are for atoms at rest. Vzz is the tensor's principal value of largest size. A coupling is the size of eQVzz/h, for the isotope's tabulated quadrupole moment Q (Stone, IAEA, INDC(NDS)-0833, 2021)."], "caution": "Some of these results are doubtful; see the notes after them.", "structure": {"cell": {"a": 4.236, "c": 5.013}, "sites": [["Ba", "1a", 0, 0, 0], ["Cu", "1d", "1/3", "2/3", 0.5], ["Ge", "1f", "2/3", "1/3", 0.5]], "relaxed_in": "r²SCAN", "starting_structure": "a guess, made by putting other elements into a known structure and scaling its cell"}, "values": {"sites": {"Ba": {"Vzz_1e21_V_per_m2": -12.9, "asymmetry": 0.0, "isotope": "137Ba", "quadrupole_coupling_size_MHz": 73.7, "highest_NQR_line_MHz": 36.9}, "Cu": {"Vzz_1e21_V_per_m2": 2.85, "asymmetry": 0.0, "Vzz_axis": "along c", "isotope": "63Cu", "quadrupole_coupling_size_MHz": 15.2, "highest_NQR_line_MHz": 7.58}, "Ge": {"Vzz_1e21_V_per_m2": -6.94, "asymmetry": 0.0, "isotope": "73Ge", "quadrupole_coupling_size_MHz": 32.9, "highest_NQR_line_MHz": 5.48}}}, "ground_state": {"method": "r²SCAN", "program": "dft", "energy_above_hull_meV_per_atom": 67, "magnetic_order": "none"}, "notes_on_the_results": {"notes": ["By Löwdin's projections, Cu's d orbitals hold 9.71 electrons, and dxy + dx²−y² − (dxz + dyz)/2 − dz² is −0.09, with z along the axis of Vzz. These counts move charge from anions to cations, so they compare only between sites with like neighbours, and to about 0.03 electron. A positive imbalance makes Vzz more positive, but uneven p orbitals, which aren't counted, often outweigh it.", "At Ba and Ge, a coarser mesh of k-points may change the gradient by up to a quarter, or by 0.04 × 10²¹ V/m² where it is small.", "The remaining notes are on the crystal's structure and ground state.", "The crystal's relaxation moved far from the starting structure.", "Another structure of this formula, one from Alexandria in space group P2_13, lies 26 meV per atom below the crystal."]}, "run_times": {"this_property": ["r²SCAN single point with electric field gradients (3 atoms, 14,872 k-points): 15 s on 16 vCPUs (Intel Xeon).", "r²SCAN single point with electric field gradients (3 atoms, 5,776 k-points): 30 s on 4 vCPUs (Intel Xeon).", "r²SCAN single point (3 atoms, 3,328 k-points): 41 s on 4 vCPUs (Intel Xeon).", "Together these used 8.7 vCPU-minutes."]}}